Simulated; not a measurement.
{"formula": "La6MgGe2", "space_group": "Immm", "property": "Bader charges", "method": {"name": "r²SCAN, with Bader's analysis of the density", "program": "our DFT code", "known_error": "In our tests on over 100 crystals, our DFT code's and VASP's mean charges of an element differed by 0.01 e in the median, and by about 0.3 e at most, in perchlorates, where our DFT code's match a calculation with all the electrons."}, "notes": ["Sites are numbered by element in the order of the structure's list, and are given only where an element's atoms differ by 0.05 e or more.", "A Bader charge is not an oxidation state: in a salt it's usually smaller, and in an alloy it also counts how the atoms share the space.", "Our own script averages the atoms' charges, and gives any maximum of the density on a bond between two like atoms of a non-metal or metalloid to those atoms."], "caution": "Some of these results are doubtful; see the notes after them.", "structure": {"cell": {"a": 10.323, "b": 10.533, "c": 10.777}, "sites": [["La", "8l", 0, 0.2008, 0.2568], ["La", "8m", 0.3036, 0, 0.3329], ["La", "8n", 0.2752, 0.173, 0], ["Mg", "2a", 0, 0, 0], ["Mg", "2c", 0.5, 0.5, 0], ["Ge", "4g", 0, 0.3289, 0], ["Ge", "4j", 0.5, 0, 0.1179]], "relaxed_in": "r²SCAN", "starting_structure": "a calculated one from the Alexandria database"}, "values": {"mean_charges_e": null}, "ground_state": {"method": "r²SCAN", "program": "our DFT code", "energy_above_hull_meV_per_atom": 60, "magnetic_order": "ferromagnetic"}, "notes_on_the_results": {"notes": ["A run for this analysis departs from the ground state's: a moment differs by 0.38 μB. So one of the two isn't converged, or they are in different states. For that reason its figures, which follow, don't count as the crystal's values.", "Bader charges, in e, as each element's mean: La +0.74, Mg −0.96 and Ge −1.74.", "Where an element's atoms differ, their charges by site are: La1 +0.57, La2 +0.92, La3 +0.73, Mg1 −0.66, Mg2 −1.27, Ge1 −1.90 and Ge2 −1.59.", "The atoms' regions have mean volumes, in Å³, of: La 32.4, Mg 34.6 and Ge 31.8.", "The remaining notes are on the crystal's structure and ground state.", "DFT often gives a metal weak moments that the real one lacks, so this one's may not be real."]}, "run_times": {"this_property": ["Our DFT code, r²SCAN single point with Bader charges, 2 runs (18 atoms, 192 k-points, spin-polarised): 4.5 to 6.1 min each on 16 vCPUs (AMD EPYC)."]}}